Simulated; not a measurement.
{"formula": "ScRuP", "space_group": "P-62m", "property": "Seebeck coefficient against doping and temperature", "of": {"carriers": "holes"}, "method": {"name": "Boltzmann equation at a constant relaxation time, on r²SCAN's bands with spin–orbit coupling", "program": "The DFT code and BoltzTraP2 26.3.1", "known_error": "In our tests on six undoped semimetals at 300 K, it had the wrong sign in four, and missed the measured coefficients by 9 to 177 μV/K. In later tests with the DFT code on ScAs and WSi₂, whose bands overlap by over 1 eV, it had the right signs, and missed their small coefficients by up to 7 μV/K. Our only test on a doped crystal whose bands overlap by over 0.1 eV in r²SCAN was Cu₃SbSe₄, which is really a semiconductor, and there it missed measured coefficients by up to 340 μV/K."}, "notes": ["Each mass is that of one parabolic band with as many holes and the same conductivity or Seebeck coefficient. Those are of the holes alone, and count the undoped crystal's own among them. The Seebeck mass is null where no such band was found.", "While one sign of carrier conducts, the coefficient depends on how the relaxation time changes with energy, and not on its length. The second set of values has scattering in proportion to the density of states, which in doped crystals missed measurements by more, nearly always falling short, and sometimes had the wrong sign. Among undoped semimetals it had the measured sign in CoSi, NbP, NbAs, TaAs and ScAs, but on r²SCAN's bands not in Fe₂VAl.", "Doping only moves the Fermi level in the static crystal's bands, which is crude at 10²¹ per cm³. Phonon drag and polarons are left out, and whether the crystal can be so doped or so heated isn't calculated."], "caution": "Some of these results are doubtful; see the notes after them.", "structure": {"cell": {"a": 6.54, "c": 3.618}, "sites": [["Sc", "3f", 0.41, 0, 0], ["Ru", "3g", 0.7569, 0, 0.5], ["P", "1a", 0, 0, 0], ["P", "2d", "1/3", "2/3", 0.5]], "relaxed_in": "r²SCAN", "starting_structure": "a calculated one from the Materials Project"}, "values": {"net_doping_per_cm3": [1e+18, 1e+19, 1e+20, 1e+21], "seebeck_coefficient_microvolt_per_K": {"300 K": [-1, -1, -1, -2], "600 K": [-1, -1, -1, -3], "900 K": [-1, -1, -1, -3]}, "seebeck_coefficient_with_scattering_by_density_of_states_microvolt_per_K": {"300 K": [0, 0, 0, -2], "600 K": [1, 1, 1, -1], "900 K": [5, 5, 5, 2]}, "seebeck_coefficient_by_axis_microvolt_per_K": {"a": {"300 K": [-2, -2, -2, -4], "600 K": [-5, -5, -5, -7], "900 K": [-8, -8, -8, -9]}, "c": {"300 K": [-1, -1, -1, -2], "600 K": [-1, -1, -1, -3], "900 K": [0, 0, 0, -3]}}, "conductivity_over_relaxation_time_1e18_per_ohm_m_s": {"300 K": [340, 340, 340, 340], "600 K": [340, 340, 340, 340], "900 K": [340, 340, 340, 330]}, "conductivity_over_relaxation_time_by_axis_1e18_per_ohm_m_s": {"a": {"300 K": [47, 47, 47, 46], "600 K": [46, 46, 46, 45], "900 K": [46, 46, 46, 45]}, "c": {"300 K": [940, 940, 940, 930], "600 K": [930, 930, 930, 920], "900 K": [920, 920, 920, 910]}}, "undoped_seebeck_coefficient_microvolt_per_K": {"300 K": -1, "600 K": -1, "900 K": -1}, "undoped_seebeck_coefficient_with_scattering_by_density_of_states_microvolt_per_K": {"300 K": 0, "600 K": 1, "900 K": 5}, "undoped_seebeck_coefficient_by_axis_microvolt_per_K": {"a": {"300 K": -2, "600 K": -5, "900 K": -8}, "c": {"300 K": -1, "600 K": -1, "900 K": 0}}, "undoped_conductivity_over_relaxation_time_1e18_per_ohm_m_s": {"300 K": 340, "600 K": 340, "900 K": 340}, "undoped_conductivity_over_relaxation_time_by_axis_1e18_per_ohm_m_s": {"a": {"300 K": 47, "600 K": 46, "900 K": 46}, "c": {"300 K": 940, "600 K": 930, "900 K": 920}}, "undoped_carriers_of_each_sign_per_cm3": {"300 K": 6.8e+21, "600 K": 6.8e+21, "900 K": 6.8e+21}, "fermi_level_below_the_valence_band_top_eV": {"300 K": [0.75, 0.75, 0.75, 0.8], "600 K": [0.75, 0.75, 0.75, 0.8], "900 K": [0.75, 0.75, 0.75, 0.8]}, "conductivity_mass_in_electron_masses": {"300 K": [1.3, 1.3, 1.3, 1.4], "600 K": [1.3, 1.3, 1.3, 1.4], "900 K": [1.3, 1.3, 1.3, 1.4]}, "seebeck_mass_in_electron_masses": {"300 K": [null, null, null, null], "600 K": [null, null, null, null], "900 K": [null, null, null, null]}, "overlap_of_these_bands_eV": 1.42}, "ground_state": {"method": "r²SCAN", "program": "dft", "energy_above_hull_meV_per_atom": 0, "magnetic_order": "none"}, "notes_on_the_results": {"notes": ["The undoped crystal's own electrons and holes change the coefficient by 10 μV/K or more up to 10²¹ per cm³ at 300 K, up to 10²¹ at 600 K and up to 10²¹ at 900 K, and the second set's often at heavier doping and lower temperature too. Those values, of which some even have their sign reversed, hang on the overlap, and on giving electrons and holes the same relaxation time. r²SCAN can close a real gap. HSE06 gives these bands no gap.", "The bands have an overlap of 1.42 eV, against an overlap of 1.43 eV without spin–orbit coupling. A narrow gap or an overlap can change much with the method, and these results with it.", "Within 0.3 eV of their top, the valence bands have maxima at a point near k = (0.12, 0, 0.21) (2 valleys, with one spin) and at a point near k = (0.33, 0.33, 0.1) (4 valleys, 0.27 eV lower). Here k is in the reciprocal axes of the conventional cell. Valleys with a barrier of under 15 meV between them count as one. Where the coupling parts the spins, a valley that is named for a point may lie beside it.", "BoltzTraP2 interpolated the bands from 710 k-points that symmetry leaves distinct, and misses further points in and around the overlap by about 4 meV.", "If the real crystal has a gap, even HSE06 may leave it too narrow or closed, since the structure was relaxed without one, which can move the bonds that set it.", "The undoped values hang on the overlap, and the coefficient above all on the assumption that electrons and holes have the same relaxation time. At 600 and 900 K the two sets disagree even in its sign, so the bands alone don't settle it.", "The values without an axis are for grains of all orientations side by side. It can conduct under 5% as well in the plane of a and b as it does at best, so the coefficient there is of little use, and a few carriers of the other sign can set it.", "No doping that was calculated gives the coefficient the carriers' own sign, so they have no power factor."]}, "run_times": {"this_property": ["r²SCAN+SOC single point with band energies, 4 runs (9 atoms, 588 k-points): from 22 s (bands at 42 k-points) to 58 s (bands at 247 k-points) on 16 vCPUs (AMD EPYC), summing to 3.2 min.", "BoltzTraP2, band interpolation and Boltzmann transport (9 atoms, 28 bands, 710 irreducible k-points): 38 s on 4 vCPUs (AMD EPYC).", "BoltzTraP2, band interpolation and search for valleys (9 atoms, 28 bands, 710 irreducible k-points): 23 s on 4 vCPUs (AMD EPYC).", "Together these used 55 vCPU-minutes."]}}